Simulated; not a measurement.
{"formula": "Cs2In2(Te4O10)(TeO3)2", "space_group": "P-1", "property": "infrared spectrum", "method": {"name": "r²SCAN, from the harmonic vibrations at Γ and the Born charges", "program": "dft", "known_error": "In our tests of r²SCAN on 200 measured infrared and Raman lines of 41 crystals, half of the frequencies were within 1.6% and nine in ten within 7%, soft ones worst, but no intensity was compared with a measurement."}, "notes": ["By symmetry, the optical modes are 36Ag, seen in Raman spectra alone; and 39Au, seen in infrared spectra alone.", "Only a few kinds of bond are examined in naming a mode's motion, so it may also stretch others.", "The lines are at their harmonic, transverse frequencies. Stability away from Γ wasn't calculated. Intensities are areas, averaged over directions and for a mole of the formula as it's written. A relative one has the largest as 100, and is null where symmetry forbids the line. Only the main shares of the kinetic energy are given.", "The values leave out spin–orbit coupling.", "The remaining notes are on the crystal's structure and ground state.", "The gap in r²SCAN is typically 20 to 30% too narrow, by our tests."], "caution": "Some of these results are doubtful; see the notes after them.", "structure": {"cell": {"a": 5.831, "b": 7.849, "c": 11.349, "alpha": 79.27, "beta": 89.44, "gamma": 70.03}, "sites": [["Cs", "2i", 0.1743, 0.6128, 0.3385], ["In", "1a", 0, 0, 0], ["In", "1f", 0.5, 0, 0.5], ["Te", "2i", 0.0721, 0.8276, 0.6524], ["Te", "2i", 0.2191, 0.5136, 0.9206], ["Te", "2i", 0.4856, 0.0227, 0.1655], ["O", "2i", 0.1108, 0.4708, 0.1016], ["O", "2i", 0.1683, 0.222, 0.4278], ["O", "2i", 0.1724, 0.7611, 0.9194], ["O", "2i", 0.2278, 0.5778, 0.7341], ["O", "2i", 0.2413, 0.127, 0.9025], ["O", "2i", 0.2761, 0.8928, 0.1477], ["O", "2i", 0.2884, 0.8168, 0.5296], ["O", "2i", 0.4076, 0.0775, 0.6733]], "relaxed_in": "r²SCAN", "starting_structure": "a measured one from the Crystallography Open Database"}, "values": {"infrared_active_lines": 39, "strongest_line_cm-1": 694, "its_intensity_km_per_mol": 1904, "total_intensity_km_per_mol": 15266, "highest_polar_longitudinal_frequency_cm-1": 789, "lines": [{"frequency_cm-1": 35, "symmetry": "Au", "relative_intensity": 1, "raman_active": false, "kinetic_energy": "Cs 75%"}, {"frequency_cm-1": 35, "symmetry": "Ag", "relative_intensity": null, "raman_active": true, "kinetic_energy": "Cs 97%"}, {"frequency_cm-1": 49, "symmetry": "Au", "relative_intensity": 0, "raman_active": false, "kinetic_energy": "Te 38%, In 28%, O 28%"}, {"frequency_cm-1": 49, "symmetry": "Ag", "relative_intensity": null, "raman_active": true, "kinetic_energy": "Te 39%, Cs 35%, O 26%"}, {"frequency_cm-1": 57, "symmetry": "Au", "relative_intensity": 0, "raman_active": false, "kinetic_energy": "Te 51%, Cs 18%, O 17%"}, {"frequency_cm-1": 57, "symmetry": "Ag", "relative_intensity": null, "raman_active": true, "kinetic_energy": "Te 60%, O 28%"}, {"frequency_cm-1": 60, "symmetry": "Au", "relative_intensity": 1, "raman_active": false, "kinetic_energy": "Cs 56%, Te 29%"}, {"frequency_cm-1": 64, "symmetry": "Ag", "relative_intensity": null, "raman_active": true, "kinetic_energy": "Cs 66%, Te 19%"}, {"frequency_cm-1": 69, "symmetry": "Au", "relative_intensity": 1, "raman_active": false, "kinetic_energy": "Te 53%, O 18%, Cs 17%"}, {"frequency_cm-1": 69, "symmetry": "Ag", "relative_intensity": null, "raman_active": true, "kinetic_energy": "Te 55%, Cs 28%, O 18%"}, {"frequency_cm-1": 75, "symmetry": "Ag", "relative_intensity": null, "raman_active": true, "kinetic_energy": "O 39%, Te 34%, Cs 27%"}, {"frequency_cm-1": 77, "symmetry": "Au", "relative_intensity": 0, "raman_active": false, "kinetic_energy": "Te 44%, Cs 31%"}, {"frequency_cm-1": 81, "symmetry": "Au", "relative_intensity": 2, "raman_active": false, "kinetic_energy": "Te 50%, Cs 24%, O 19%"}, {"frequency_cm-1": 93, "symmetry": "Ag", "relative_intensity": null, "raman_active": true, "kinetic_energy": "Te 61%, O 27%", "motion": "shifts TeO₃ groups"}, {"frequency_cm-1": 99, "symmetry": "Ag", "relative_intensity": null, "raman_active": true, "kinetic_energy": "Te 67%, O 17%, Cs 16%"}, {"frequency_cm-1": 100, "symmetry": "Au", "relative_intensity": 0, "raman_active": false, "kinetic_energy": "Te 70%, O 19%"}, {"frequency_cm-1": 107, "symmetry": "Au", "relative_intensity": 3, "raman_active": false, "kinetic_energy": "Te 38%, O 29%, In 25%"}, {"frequency_cm-1": 112, "symmetry": "Ag", "relative_intensity": null, "raman_active": true, "kinetic_energy": "Te 81%, O 19%"}, {"frequency_cm-1": 119, "symmetry": "Ag", "relative_intensity": null, "raman_active": true, "kinetic_energy": "Te 69%, O 29%", "motion": "bends Te₄O₁₀ groups"}, {"frequency_cm-1": 120, "symmetry": "Au", "relative_intensity": 3, "raman_active": false, "kinetic_energy": "O 45%, Te 31%, In 23%"}, {"frequency_cm-1": 129, "symmetry": "Au", "relative_intensity": 3, "raman_active": false, "kinetic_energy": "In 51%, O 27%, Te 21%"}, {"frequency_cm-1": 130, "symmetry": "Ag", "relative_intensity": null, "raman_active": true, "kinetic_energy": "O 56%, Te 42%"}, {"frequency_cm-1": 134, "symmetry": "Ag", "relative_intensity": null, "raman_active": true, "kinetic_energy": "O 63%, Te 37%"}, {"frequency_cm-1": 140, "symmetry": "Au", "relative_intensity": 1, "raman_active": false, "kinetic_energy": "O 46%, In 30%, Te 20%"}, {"frequency_cm-1": 141, "symmetry": "Au", "relative_intensity": 5, "raman_active": false, "kinetic_energy": "O 42%, Te 40%, In 18%", "motion": "bends Te₄O₁₀ groups"}, {"frequency_cm-1": 154, "symmetry": "Ag", "relative_intensity": null, "raman_active": true, "kinetic_energy": "O 85%", "motion": "turns TeO₃ groups"}, {"frequency_cm-1": 155, "symmetry": "Au", "relative_intensity": 8, "raman_active": false, "kinetic_energy": "O 65%, Te 20%"}, {"frequency_cm-1": 164, "symmetry": "Au", "relative_intensity": 0, "raman_active": false, "kinetic_energy": "In 55%, O 27%, Te 18%"}, {"frequency_cm-1": 177, "symmetry": "Ag", "relative_intensity": null, "raman_active": true, "kinetic_energy": "Te 67%, O 33%", "motion": "bends Te₄O₁₀ groups"}, {"frequency_cm-1": 180, "symmetry": "Au", "relative_intensity": 7, "raman_active": false, "kinetic_energy": "O 51%, In 35%"}, {"frequency_cm-1": 187, "symmetry": "Au", "relative_intensity": 7, "raman_active": false, "kinetic_energy": "O 56%, In 31%"}, {"frequency_cm-1": 201, "symmetry": "Ag", "relative_intensity": null, "raman_active": true, "kinetic_energy": "O 86%"}, {"frequency_cm-1": 207, "symmetry": "Au", "relative_intensity": 2, "raman_active": false, "kinetic_energy": "O 66%, In 23%"}, {"frequency_cm-1": 207, "symmetry": "Ag", "relative_intensity": null, "raman_active": true, "kinetic_energy": "O 61%, Te 39%", "motion": "bends Te₄O₁₀ groups"}, {"frequency_cm-1": 211, "symmetry": "Au", "relative_intensity": 30, "raman_active": false, "kinetic_energy": "O 62%, In 34%"}, {"frequency_cm-1": 218, "symmetry": "Ag", "relative_intensity": null, "raman_active": true, "kinetic_energy": "O 68%, Te 32%", "motion": "bends Te₄O₁₀ groups"}, {"frequency_cm-1": 223, "symmetry": "Au", "relative_intensity": 58, "raman_active": false, "kinetic_energy": "O 65%, In 31%"}, {"frequency_cm-1": 232, "symmetry": "Au", "relative_intensity": 15, "raman_active": false, "kinetic_energy": "O 72%, In 23%"}, {"frequency_cm-1": 246, "symmetry": "Au", "relative_intensity": 20, "raman_active": false, "kinetic_energy": "O 79%", "motion": "bends Te₄O₁₀ groups"}, {"frequency_cm-1": 249, "symmetry": "Ag", "relative_intensity": null, "raman_active": true, "kinetic_energy": "O 92%"}, {"frequency_cm-1": 270, "symmetry": "Ag", "relative_intensity": null, "raman_active": true, "kinetic_energy": "O 89%", "motion": "bends Te₄O₁₀ groups"}, {"frequency_cm-1": 279, "symmetry": "Ag", "relative_intensity": null, "raman_active": true, "kinetic_energy": "O 77%, Te 23%", "motion": "bends Te₄O₁₀ groups"}, {"frequency_cm-1": 300, "symmetry": "Au", "relative_intensity": 1, "raman_active": false, "kinetic_energy": "O 66%, Te 25%", "motion": "bends Te₄O₁₀ groups"}, {"frequency_cm-1": 326, "symmetry": "Ag", "relative_intensity": null, "raman_active": true, "kinetic_energy": "O 84%, Te 16%", "motion": "bends Te₄O₁₀ groups"}, {"frequency_cm-1": 341, "symmetry": "Ag", "relative_intensity": null, "raman_active": true, "kinetic_energy": "O 91%", "motion": "bends TeO₃ groups"}, {"frequency_cm-1": 350, "symmetry": "Au", "relative_intensity": 24, "raman_active": false, "kinetic_energy": "O 86%"}, {"frequency_cm-1": 354, "symmetry": "Au", "relative_intensity": 8, "raman_active": false, "kinetic_energy": "O 88%"}, {"frequency_cm-1": 359, "symmetry": "Ag", "relative_intensity": null, "raman_active": true, "kinetic_energy": "O 97%", "motion": "bends TeO₃ groups"}, {"frequency_cm-1": 370, "symmetry": "Ag", "relative_intensity": null, "raman_active": true, "kinetic_energy": "O 96%", "motion": "bends Te₄O₁₀ groups"}, {"frequency_cm-1": 379, "symmetry": "Au", "relative_intensity": 53, "raman_active": false, "kinetic_energy": "O 87%"}, {"frequency_cm-1": 405, "symmetry": "Ag", "relative_intensity": null, "raman_active": true, "kinetic_energy": "O 94%"}, {"frequency_cm-1": 410, "symmetry": "Au", "relative_intensity": 22, "raman_active": false, "kinetic_energy": "O 90%", "motion": "bends Te₄O₁₀ groups"}, {"frequency_cm-1": 414, "symmetry": "Au", "relative_intensity": 6, "raman_active": false, "kinetic_energy": "O 89%", "motion": "stretches In–O"}, {"frequency_cm-1": 437, "symmetry": "Au", "relative_intensity": 8, "raman_active": false, "kinetic_energy": "O 88%"}, {"frequency_cm-1": 438, "symmetry": "Ag", "relative_intensity": null, "raman_active": true, "kinetic_energy": "O 91%", "motion": "bends TeO₃ groups"}, {"frequency_cm-1": 445, "symmetry": "Au", "relative_intensity": 44, "raman_active": false, "kinetic_energy": "O 84%", "motion": "bends TeO₃ groups"}, {"frequency_cm-1": 451, "symmetry": "Ag", "relative_intensity": null, "raman_active": true, "kinetic_energy": "O 98%", "motion": "stretches Te–O antisymmetrically"}, {"frequency_cm-1": 478, "symmetry": "Au", "relative_intensity": 20, "raman_active": false, "kinetic_energy": "O 88%"}, {"frequency_cm-1": 489, "symmetry": "Ag", "relative_intensity": null, "raman_active": true, "kinetic_energy": "O 91%"}, {"frequency_cm-1": 598, "symmetry": "Au", "relative_intensity": 77, "raman_active": false, "kinetic_energy": "O 89%", "motion": "stretches Te–O"}, {"frequency_cm-1": 633, "symmetry": "Ag", "relative_intensity": null, "raman_active": true, "kinetic_energy": "O 90%", "motion": "stretches Te–O"}, {"frequency_cm-1": 650, "symmetry": "Ag", "relative_intensity": null, "raman_active": true, "kinetic_energy": "O 88%", "motion": "stretches Te–O antisymmetrically"}, {"frequency_cm-1": 663, "symmetry": "Au", "relative_intensity": 54, "raman_active": false, "kinetic_energy": "O 89%", "motion": "stretches Te–O"}, {"frequency_cm-1": 664, "symmetry": "Ag", "relative_intensity": null, "raman_active": true, "kinetic_energy": "O 94%", "motion": "stretches Te–O"}, {"frequency_cm-1": 667, "symmetry": "Au", "relative_intensity": 98, "raman_active": false, "kinetic_energy": "O 89%", "motion": "stretches Te–O antisymmetrically"}, {"frequency_cm-1": 679, "symmetry": "Ag", "relative_intensity": null, "raman_active": true, "kinetic_energy": "O 88%", "motion": "stretches Te–O antisymmetrically"}, {"frequency_cm-1": 694, "symmetry": "Au", "relative_intensity": 100, "raman_active": false, "kinetic_energy": "O 90%", "motion": "stretches Te–O antisymmetrically"}, {"frequency_cm-1": 701, "symmetry": "Au", "relative_intensity": 48, "raman_active": false, "kinetic_energy": "O 89%", "motion": "stretches Te–O antisymmetrically"}, {"frequency_cm-1": 727, "symmetry": "Ag", "relative_intensity": null, "raman_active": true, "kinetic_energy": "O 91%", "motion": "stretches Te–O"}, {"frequency_cm-1": 746, "symmetry": "Ag", "relative_intensity": null, "raman_active": true, "kinetic_energy": "O 94%", "motion": "stretches Te–O symmetrically"}, {"frequency_cm-1": 751, "symmetry": "Au", "relative_intensity": 50, "raman_active": false, "kinetic_energy": "O 93%", "motion": "stretches Te–O"}, {"frequency_cm-1": 770, "symmetry": "Au", "relative_intensity": 3, "raman_active": false, "kinetic_energy": "O 93%", "motion": "stretches Te–O symmetrically"}, {"frequency_cm-1": 772, "symmetry": "Au", "relative_intensity": 14, "raman_active": false, "kinetic_energy": "O 92%", "motion": "stretches Te–O"}, {"frequency_cm-1": 777, "symmetry": "Ag", "relative_intensity": null, "raman_active": true, "kinetic_energy": "O 94%", "motion": "stretches Te–O"}, {"frequency_cm-1": 795, "symmetry": "Ag", "relative_intensity": null, "raman_active": true, "kinetic_energy": "O 93%", "motion": "stretches Te–O"}]}, "ground_state": {"method": "r²SCAN", "program": "dft", "energy_above_hull_meV_per_atom": 0, "magnetic_order": "none"}, "notes_on_the_results": {"notes": ["The second strongest line, at 667 cm⁻¹, is 98% as strong as the strongest, so a small error could make them change places.", "The Born charges, as means over directions and each element's atoms, are 1.40 for Cs, 3.73 for In, 3.21 for Te and −1.85 for O. A line's dipole needn't follow from the mean Born charges, since their principal values run from 2.47 to 4.66 for In, from 1.83 to 5.47 for Te and from −3.99 to −0.82 for O."]}, "run_times": {"this_property": ["r²SCAN DFPT Γ-point phonons, permittivity and Born charges with their ground state (26 atoms, 24 k-points, further k-points of its own for the field's response): 2.9 min on 16 vCPUs (Intel Xeon)."]}}